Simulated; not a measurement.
{"step": "NH3* + I* → NH2* + HI*", "face": "tetragonal MoSi₂(110)", "about": "Part of a network of reactions for the thermal atomic layer deposition of MoSi2 on itself. The slab was cut from the crystal at rev-vdW-DF2's lattice (a = 3.215, c = 7.867 Å), and is 6.8 Å thick, with its lowest 50% of atoms held and Mo and Si outermost. In rev-vdW-DF2 its surface energy is 8% above that of the lowest face that was tried, (112), at chemical potentials midway between those of the film's equilibria with its two neighbouring solids. In rev-vdW-DF2's tests of this slab with Cl, CO and an adatom, a finer k-mesh than the energies' moved an energy of adsorption by up to 0.005 eV (0.2%), a wider cell (where the site was the same) by 0.007 eV (0.3%), and more held layers by 0.04 eV (2.1%), where the percentages are of those energies' mean size. The film is taken to be this form of the crystal, though it may grow in another, or be amorphous.", "method": "Plane-wave PAW DFT in our DFT code. rev-vdW-DF2 made the structures and vibrations, from starts that learned potentials proposed, and r²SCAN+rVV10, optB88-vdW and RPBE are single points on those structures. optB88-vdW is close kin to rev-vdW-DF2, so their agreement shows little, and RPBE has no dispersion, so it binds large fragments too weakly. A star marks what is adsorbed. Each fragment is alone in its cell on a clean face, where a film that grows is crowded and rough. Energies are electronic, with no zero-point energy unless they say so. The slab is Mo28Si56, with its lowest 42 atoms held, in a cell of 1.25 nm² by 22.5 Å, with a dipole correction. Its k-mesh is 2×2 shifted for structures and 3×3 for energies, which are extrapolated from a Gaussian smearing of 0.2 eV. Each energy had a search for lower electronic states. rev-vdW-DF2's also tested for a magnet, and the other methods have spin only where it found one. Wavenumbers are with the slab held still, so by the reduced mass the stretch of a bond to one of its atoms is too low, by up to about half where that atom is much the lighter. Reactants and products are each at their lowest found, and apart, from runs that aren't among those timed here. Atoms count as bonded within 1.22 times the sum of their covalent radii plus 0.1 Å, and hollows of different stacking aren't told apart.", "search": "The learned potential PET-MAD began 18 scans and 40 guesses with the bonds half made, and refined the lowest, which it also tried at 24 other places. Another learned potential climbed from 32 copies of the lowest tops. DFT tried 2 of the lowest paths, and a lower one may exist. Moves between sites and conformers are taken to be faster than the step. One calculator jumped between all these structures, which is the likely cause of any warning on its trajectory's energy.", "known_errors": ["Against 15 barriers of small molecules on Ru, Rh, Ir and NiAl, derived from measurements (three are those of functionals that match molecular beams, one of them RPBE), the mean absolute error was 0.41 eV (46% of the mean size) in rev-vdW-DF2, 0.50 (55%) in r²SCAN+rVV10, 0.35 (39%) in optB88-vdW and 0.16 (18%) in RPBE. On average rev-vdW-DF2 put the 7 from the gas 0.56 eV (77%) too low, the 5 splittings on the surface 0.29 eV (31%) too low and the 3 recombinations 0.28 eV (22%) too high. In rev-vdW-DF2, 29 differences between them of over 0.2 eV (0.87 on average) were 58% off, and 86% had the right sign. So rev-vdW-DF2 missed our pass mark (0.2 eV and 25%, with differences under 50% off and 85% right in sign). RPBE met it. Trends between faces are barely tested. No measured case had a halogen, a precursor or a large ligand, or was on Mo or a silicide.", "A random 162 steps were searched again on PET-MAD alone, about three times as hard and from another seed. In rev-vdW-DF2 its top was over 0.1 eV lower (about 14% of a typical barrier) in 24, and that much higher in 11. Only 10 of the lower ones were converged saddles that lead to the products, and those were at most 0.5 eV lower.", "As a test of the program alone, VASP made r²SCAN+rVV10 single points on the same structures for 1099 steps of smaller fragments without spin. Its barriers differed from our DFT code's by a mean 0.004 eV (0.6% of their mean size), and by at most 0.03."], "outcome": "The top is a saddle that was converged on DFT's forces, with a negative curvature along its mode. DFT relaxations from its two sides gave the structures before and after it. Those could stop at 0.05 eV/Å, so either may be a shelf and no true minimum.", "top_above_the_reactants_eV": {"rev-vdW-DF2": 1.69, "r²SCAN+rVV10": 1.75, "optB88-vdW": 1.74, "RPBE": 1.86, "range": "0.17 eV, 10% of their mean size (0.06 eV without RPBE)"}, "reaction_energy_eV": {"rev-vdW-DF2": 1.26, "r²SCAN+rVV10": 1.33, "optB88-vdW": 1.3, "RPBE": 1.4, "range": "0.14 eV, 11% of their mean size (0.07 eV without RPBE)", "signs": "agree"}, "rates": {"about": "By transition-state theory, at kT/h over the highest in free energy of the top and the two sides, with no tunnelling, diffusion or count of equivalent paths. Where two fragments meet, a constant is per site, and is to be multiplied by both coverages. The adsorbate's atoms vibrate harmonically on a rigid slab, with imaginary modes and those under 50 cm⁻¹ raised to that, which understates the entropy of what is loosely bound.", "°C": [200, 300, 400], "forward": {"rev-vdW-DF2_zero_point_change_to_the_top_eV": -0.19, "rev-vdW-DF2_prefactor_over_the_top_at_300_°C_per_s": "6.4e+11", "log10_rate_constant_per_s": {"rev-vdW-DF2": [-4.2, -1.4, 0.6], "r²SCAN+rVV10": [-4.8, -1.9, 0.2], "optB88-vdW": [-4.7, -1.8, 0.3], "RPBE": [-5.9, -2.8, -0.6], "range": [1.7, 1.4, 1.2], "range_without_RPBE": [0.6, 0.5, 0.4]}}, "backward": {"rev-vdW-DF2_zero_point_change_to_the_top_eV": -0.05, "rev-vdW-DF2_prefactor_over_the_top_at_300_°C_per_s": "3.7e+12", "log10_rate_constant_per_s": {"rev-vdW-DF2": [8.5, 9.2, 9.7], "r²SCAN+rVV10": [8.6, 9.3, 9.8], "optB88-vdW": [8.3, 9.1, 9.6], "RPBE": [8.2, 9.0, 9.5], "range": [0.4, 0.3, 0.3], "range_without_RPBE": [0.3, 0.2, 0.2]}}}, "in_rev-vdW-DF2": {"apart": {"NH3*": "N to 1 Mo", "I*": "I to 1 Mo", "HI*": "I to 1 Mo", "NH2*": "N to 1 Mo and 1 Si"}, "along_the_path": {"before": {"eV_against_the_top_on_the_structures_mesh": -1.19, "parting_N1–H4_Å": 1.04, "forming_H4–I5_Å": 2.52, "bonded": "N to 1 Si; I to 1 Mo"}, "top": {"eV_against_the_top_on_the_structures_mesh": 0.0, "parting_N1–H4_Å": 1.68, "forming_H4–I5_Å": 1.75, "bonded": "N to 1 Mo and 1 Si; I to 1 Mo"}, "after": {"eV_against_the_top_on_the_structures_mesh": -0.34, "parting_N1–H4_Å": 3.17, "forming_H4–I5_Å": 1.67, "bonded": "N to 1 Mo and 1 Si; I to 1 Mo"}}, "at_the_top": {"bonds_to_the_slab_Å": {"N1–Si(s)": [1.91], "N1–Mo(s)": [2.52], "I5–Mo(s)": [2.9]}, "own_bonds_Å": {"N1–H2": 1.03, "N1–H3": 1.03, "H4–I5": 1.75}, "bader_charge_e": -0.62, "bader_charges_e": {"N1": -1.37, "H2": 0.37, "H3": 0.38, "H4": 0.12, "I5": -0.12}, "work_function_eV": {"clean": 4.45, "with_it": 4.06}, "d_band_centre_of_the_bonded_atoms_when_clean_eV": -0.11, "largest_move_of_a_slab_atom_Å": 0.16, "wavenumbers_cm-1": "533i 35 62 90 208 333 421 563 656 703 902 1327 1447 3287 3408", "structure_Å": "N1 0.00 0.00 1.80; H2 -0.59 0.67 2.31; H3 0.94 -0.08 2.20; H4 -0.19 -1.44 2.62; I5 0.03 -3.16 2.82; Si(s) -0.62 -0.73 0.15; Mo(s) 1.08 1.31 -0.07; Mo(s) 0.25 -3.18 -0.07"}}, "run_times": ["a search for a fragment's poses with the learned potential PET-MAD (88 atoms): 115 s on 16 vCPUs (AMD EPYC).", "a search for a step's saddles with the learned potential PET-MAD (89 atoms): 1,237 s on 16 vCPUs (Intel Xeon).", "rev-vdW-DF2 search for a saddle and its ends in our DFT code, with the learned potential PET-MAD choosing the steps (89 atoms): 434 s on 16 vCPUs (AMD EPYC).", "rev-vdW-DF2 relaxation of a slab in our DFT code (84 atoms): 23 s on 16 vCPUs (AMD EPYC).", "rev-vdW-DF2 single point on a slab in our DFT code, with a search for lower electronic states, 3 runs (84 to 89 atoms): 35 to 493 s each on 16 vCPUs (AMD EPYC, Intel Xeon).", "r²SCAN+rVV10 single point on a slab in our DFT code, with a search for lower electronic states, 2 runs (84 to 89 atoms): 249 to 251 s each on 16 vCPUs (Intel Xeon).", "optB88-vdW single point on a slab in our DFT code, with a search for lower electronic states, 2 runs (84 to 89 atoms): 42 to 63 s each on 16 vCPUs (AMD EPYC, Intel Xeon).", "RPBE single point on a slab in our DFT code, with a search for lower electronic states, 2 runs (84 to 89 atoms): 62 to 101 s each on 16 vCPUs (Intel Xeon).", "searches for saddles and their ends with a learned potential, and not DFT (89 atoms): 15 s on one shared H100.", "rev-vdW-DF2 force constants of an adsorbate by finite differences in our DFT code (89 atoms): 860 s on 16 vCPUs (Intel Xeon)."]}